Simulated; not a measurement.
{"material": "amorphous SiO₂/largely crystalline HfO₂ with an oxide layer of Cs", "family": "dipole layers between amorphous silica and largely crystalline hafnia", "design": {"dopant": "Cs", "codopant": null, "share": 50}, "added_cations_1e14_per_cm2": {"Cs": 7.26}, "method": "Learned potentials made this structure. NEP89 quenched the two films, and PET-MAD relaxed them, and then, with every mass set to 25 u, melted the middle of the stack at 5000 K, held it at 3200 K for 4.5 ps, cooled it to 1400 K in 9 ps and then to 100 K, and relaxed it. r²SCAN at 500 eV (PAW, Γ point, dipole correction) then relaxed it for up to 12 steps, towards 0.12 eV/Å. Atoms tagged 0 stayed where the potentials put them, and those tagged 2 moved as one body. The undoped stacks' and crystalline oxides' values were calculated beforehand in the DFT code, with the same PAW files. A threshold shift is the vacuum step of a blank, which is the same stack with a layer of HfO₂, less this stack's.", "check_against_measurements": "This method missed its check: for six elements, differences between mean shifts were 0.32 V off, where 0.25 was allowed and predicting no change gives 0.44. That supports a large change's direction, and not its size. The other quantities are unchecked. No measured shift was compared for Cs.", "limits": "There is no silicon channel, gate metal or fixed charge, and the layer was put at the interface by hand. The potentials have no explicit long-range electrostatics. PET-MAD's energies favour large dipoles more than r²SCAN's do, so it probably exaggerates differences between layers. The slab's free faces can set its gap. The melt's height is fixed by an assumed volume for each oxide, which the added thickness mostly repeats.", "note": "This is one small glass. Its step scatters from glass to glass by 0.6 to 1.2 V, depending on the layer, so only the mean of many is a prediction. A state's shares are as the DFT code divides it among the atoms, and another division would give other shares.", "zero_of_the_shifts": "The blank only adds HfO₂ to HfO₂, which should shift nothing, yet its vacuum step lies 0.26 ± 0.05 V from that of the stack with no layer, for an unknown cause. So the zero of these shifts is unsure by about that much, and those from the blank were mostly more negative than the measured ones.", "threshold_shift_of_all_cells_V": {"mean": -2.41, "standard_error": 0.131, "cells": 118, "mean_from_the_stack_with_no_layer": -2.133}, "left_out_of_the_mean_because": "the gap was under 0.2 eV", "r2SCAN": {"vacuum_step_hafnia_less_silica_eV": 3.774, "slab_gap_eV": 0.131, "highest_filled_state_shares": {"Si": 0.0, "O": 0.9, "Hf": 0.03, "Cs": 0.06}, "lowest_empty_state_shares": {"Si": 0.32, "O": 0.67, "Hf": 0.0, "Cs": 0.01}, "threshold_shift_V": -5.022, "largest_force_left_eV_per_angstrom": 1.219, "dopants": {"Cs": {"effective_coordination_number": 3.69, "oxygen_bond_angstrom": 2.842, "share_of_its_oxygens_on_Si": 0.39, "share_of_its_oxygens_on_Hf": 0.61}}, "Si_O_Si_bridges": 47, "oxygens_on_one_Si": 2, "O_O_bonds": 0}, "structure_from_the_learned_potentials": {"cell_angstrom": [10.5, 10.5, 30.0], "elements": "Si O O O O O O Si O Si O O Si O Si Si O O O O O O O Si O Si Si Si O Si O O Si O Si O O O Si Si O O O O O O Si Si O O O O O O Si Si O O O O O Si Si O O O O Si O Si O Si Hf O O Hf O O Hf Hf Hf O O Hf O O Hf O O O O O O Hf Hf O O Hf O O O O O O O O Hf O O Hf O O Hf Hf O O Hf O O O O O O Hf O Hf O O O Hf O O O Hf Hf Hf Hf O O O O O Hf Hf Cs Cs O O Cs O Cs Cs Cs Cs Cs O", "tags": "111010101010111010011001010101100011111010010110000111001101001101000001211112221112221121212212111211121112221221221211222121111212212121212222111111111111", "positions_angstrom": [[8.129, 5.223, 11.658], [2.411, 10.32, 11.094], [0.309, 5.319, 14.09], [4.388, 4.452, 5.912], [2.133, 7.646, 11.432], [7.135, 4.186, 5.845], [3.013, 2.343, 11.625], [8.097, 5.47, 6.22], [7.775, 9.816, 10.047], [2.338, 1.19, 5.656], [6.476, 1.374, 9.668], [5.652, 2.505, 7.289], [5.485, 7.293, 9.448], [6.995, 6.678, 9.558], [10.182, 4.75, 12.804], [0.326, 8.301, 8.281], [8.416, 8.385, 12.03], [5.387, 7.601, 7.889], [7.51, 8.94, 6.823], [7.132, 0.198, 12.312], [4.336, 6.654, 12.433], [2.685, 3.723, 7.624], [7.8, 0.941, 7.413], [1.917, 3.492, 11.135], [9.202, 10.196, 5.267], [6.506, 0.127, 10.8], [0.176, 9.542, 5.599], [3.235, 6.46, 11.222], [9.549, 5.746, 5.519], [3.462, 0.992, 10.754], [9.633, 5.848, 11.595], [5.148, 8.707, 5.628], [6.307, 1.23, 8.061], [0.181, 9.492, 7.213], [1.534, 9.013, 10.75], [6.827, 6.063, 12.163], [9.525, 8.089, 9.273], [4.11, 6.516, 9.839], [7.337, 5.247, 8.909], [5.132, 10.328, 5.884], [8.574, 4.099, 12.781], [1.743, 5.409, 5.684], [5.978, 4.854, 8.126], [2.622, 4.955, 11.222], [0.517, 6.892, 7.491], [3.441, 1.536, 9.228], [5.804, 7.351, 12.219], [0.481, 6.482, 5.917], [0.49, 7.967, 5.131], [2.345, 2.781, 5.198], [3.814, 0.568, 5.338], [5.644, 8.262, 10.804], [1.617, 8.687, 9.169], [0.576, 3.563, 12.022], [2.765, 4.144, 6.054], [6.256, 7.944, 6.559], [7.728, 4.408, 10.26], [6.224, 8.402, 13.35], [8.501, 5.274, 7.796], [4.897, 0.37, 11.19], [6.557, 0.323, 5.221], [7.849, 10.387, 6.152], [7.641, 9.315, 13.2], [0.001, 9.497, 11.103], [1.267, 0.123, 5.026], [1.408, 2.968, 9.638], [5.297, 0.058, 7.51], [2.272, 2.344, 8.369], [1.971, 1.234, 7.24], [5.749, 4.013, 6.735], [7.004, 6.656, 5.94], [9.03, 8.878, 10.614], [9.978, 2.206, 24.538], [4.603, 3.933, 21.313], [9.855, 6.215, 19.068], [0.525, 5.793, 20.746], [7.175, 9.194, 19.335], [3.58, 3.955, 24.965], [2.137, 7.454, 23.443], [4.728, 5.703, 24.531], [0.52, 2.223, 20.788], [7.136, 0.433, 21.365], [4.427, 2.351, 19.268], [9.976, 5.705, 24.547], [5.978, 5.704, 22.946], [6.02, 0.453, 24.912], [8.448, 0.395, 19.84], [1.86, 3.929, 21.378], [8.828, 7.456, 24.974], [3.076, 7.169, 17.353], [8.831, 0.462, 24.973], [9.874, 0.444, 21.223], [8.829, 3.954, 24.968], [4.727, 9.201, 24.537], [0.622, 9.236, 20.82], [0.727, 9.199, 22.962], [4.64, 7.384, 20.812], [8.345, 3.812, 19.314], [1.878, 9.226, 19.219], [0.771, 3.957, 24.911], [7.112, 7.473, 21.356], [7.303, 5.8, 19.422], [8.147, 3.953, 17.435], [3.255, 9.202, 23.149], [9.849, 7.529, 21.268], [1.877, 7.5, 21.222], [3.138, 7.492, 19.255], [8.507, 2.206, 23.149], [0.771, 0.455, 24.911], [7.393, 7.456, 23.44], [2.005, 5.598, 19.398], [3.58, 7.453, 24.964], [9.978, 9.205, 24.548], [5.798, 5.659, 20.8], [8.506, 9.208, 23.162], [3.252, 5.704, 23.148], [5.745, 2.187, 20.854], [0.734, 2.204, 22.956], [7.136, 2.042, 19.353], [9.94, 4.032, 20.683], [0.726, 5.708, 22.96], [3.258, 2.202, 23.155], [6.021, 3.96, 24.912], [3.237, 3.933, 19.858], [3.58, 0.452, 24.968], [5.676, 9.158, 20.738], [1.872, 2.337, 19.3], [4.654, 0.432, 20.918], [9.623, 1.984, 19.213], [7.394, 0.456, 23.445], [4.548, 5.376, 19.177], [8.505, 5.707, 23.158], [6.02, 7.45, 24.907], [8.496, 7.519, 19.83], [7.391, 3.957, 23.44], [3.214, 0.468, 19.28], [4.726, 2.204, 24.544], [4.42, 9.207, 19.072], [5.98, 2.21, 22.961], [1.889, 0.466, 21.223], [0.77, 7.456, 24.921], [5.981, 9.2, 22.954], [2.142, 3.953, 23.439], [2.143, 0.452, 23.441], [5.985, 1.917, 16.869], [10.127, 7.653, 16.399], [8.338, 9.611, 14.541], [7.131, 3.9, 21.219], [5.723, 3.031, 12.932], [9.655, 9.255, 19.252], [1.735, 4.706, 16.674], [6.122, 5.97, 16.926], [9.37, 1.901, 10.008], [0.419, 1.014, 16.892], [4.192, 9.135, 15.937], [3.201, 0.7, 17.363]]}, "structure_after_r2SCAN": {"cell_angstrom": [10.5, 10.5, 30.0], "elements": "Si O O O O O O Si O Si O O Si O Si Si O O O O O O O Si O Si Si Si O Si O O Si O Si O O O Si Si O O O O O O Si Si O O O O O O Si Si O O O O O Si Si O O O O Si O Si O Si Hf O O Hf O O Hf Hf Hf O O Hf O O Hf O O O O O O Hf Hf O O Hf O O O O O O O O Hf O O Hf O O Hf Hf O O Hf O O O O O O Hf O Hf O O O Hf O O O Hf Hf Hf Hf O O O O O Hf Hf Cs Cs O O Cs O Cs Cs Cs Cs Cs O", "tags": "111010101010111010011001010101100011111010010110000111001101001101000001211112221112221121212212111211121112221221221211222121111212212121212222111111111111", "positions_angstrom": [[8.089, 5.18, 11.649], [2.318, 10.38, 11.021], [0.28, 5.493, 13.987], [4.388, 4.452, 5.912], [2.143, 7.655, 11.394], [7.135, 4.186, 5.845], [2.982, 2.342, 11.577], [8.097, 5.47, 6.22], [7.758, 9.77, 10.0], [2.338, 1.19, 5.656], [6.495, 1.344, 9.647], [5.652, 2.505, 7.289], [5.506, 7.301, 9.463], [7.009, 6.67, 9.518], [10.197, 4.895, 12.733], [0.326, 8.301, 8.281], [8.391, 8.411, 12.038], [5.387, 7.601, 7.889], [7.51, 8.94, 6.823], [6.996, 0.13, 12.242], [4.325, 6.663, 12.412], [2.685, 3.723, 7.624], [7.8, 0.941, 7.413], [1.931, 3.515, 11.098], [9.202, 10.196, 5.267], [6.448, 0.058, 10.73], [0.176, 9.542, 5.599], [3.248, 6.463, 11.204], [9.549, 5.746, 5.519], [3.44, 1.007, 10.719], [9.558, 5.873, 11.499], [5.148, 8.707, 5.628], [6.307, 1.23, 8.061], [0.181, 9.492, 7.213], [1.529, 9.011, 10.738], [6.798, 6.03, 12.11], [9.512, 8.078, 9.23], [4.112, 6.568, 9.809], [7.345, 5.22, 8.927], [5.132, 10.328, 5.884], [8.641, 4.118, 12.762], [1.743, 5.409, 5.684], [5.978, 4.854, 8.126], [2.64, 4.969, 11.062], [0.517, 6.892, 7.491], [3.458, 1.566, 9.185], [5.809, 7.32, 12.251], [0.481, 6.482, 5.917], [0.49, 7.967, 5.131], [2.345, 2.781, 5.198], [3.814, 0.568, 5.338], [5.695, 8.246, 10.818], [1.615, 8.683, 9.147], [0.635, 3.69, 12.015], [2.765, 4.144, 6.054], [6.256, 7.944, 6.559], [7.732, 4.361, 10.24], [6.26, 8.339, 13.392], [8.501, 5.274, 7.796], [4.821, 0.228, 10.987], [6.557, 0.323, 5.221], [7.849, 10.387, 6.152], [7.586, 9.346, 13.197], [-0.02, 9.428, 11.067], [1.267, 0.123, 5.026], [1.355, 2.914, 9.62], [5.297, 0.058, 7.51], [2.272, 2.344, 8.369], [1.971, 1.234, 7.24], [5.749, 4.013, 6.735], [7.004, 6.656, 5.94], [8.992, 8.826, 10.598], [8.524, 0.734, 24.761], [3.172, 2.447, 21.547], [8.583, 4.916, 19.216], [-0.896, 4.347, 20.991], [5.759, 7.738, 19.532], [2.126, 2.483, 25.188], [0.683, 5.982, 23.666], [3.274, 4.231, 24.754], [-0.918, 0.774, 21.017], [5.659, -1.052, 21.567], [2.986, 0.84, 19.468], [8.522, 4.233, 24.77], [4.524, 4.232, 23.169], [4.566, -1.019, 25.135], [7.03, -1.071, 20.099], [0.382, 2.456, 21.581], [7.374, 5.984, 25.196], [1.672, 5.747, 17.651], [7.377, -1.01, 25.196], [8.42, -1.005, 21.481], [7.375, 2.482, 25.191], [3.272, 7.729, 24.76], [-0.845, 7.773, 21.092], [-0.727, 7.727, 23.184], [3.232, 5.895, 21.044], [6.881, 2.297, 19.535], [0.448, 7.715, 19.5], [-0.683, 2.485, 25.134], [5.681, 5.99, 21.526], [5.953, 4.296, 19.598], [6.766, 2.415, 17.554], [1.801, 7.73, 23.372], [8.399, 6.044, 21.494], [0.448, 6.046, 21.45], [1.744, 6.048, 19.619], [7.053, 0.734, 23.372], [-0.683, -1.017, 25.134], [5.939, 5.984, 23.663], [0.667, 4.161, 19.714], [2.125, 5.981, 25.187], [8.524, 7.733, 24.771], [4.426, 4.172, 21.022], [7.052, 7.736, 23.385], [1.798, 4.232, 23.371], [4.294, 0.689, 21.091], [-0.72, 0.732, 23.179], [5.689, 0.56, 19.573], [8.484, 2.611, 20.789], [-0.728, 4.236, 23.182], [1.804, 0.73, 23.378], [4.566, 2.488, 25.135], [1.836, 2.455, 20.105], [2.126, -1.02, 25.191], [4.275, 7.696, 20.977], [0.431, 0.905, 19.52], [3.176, -1.041, 21.152], [8.189, 0.495, 19.422], [5.94, -1.016, 23.668], [3.212, 3.831, 19.388], [7.051, 4.235, 23.381], [4.565, 5.978, 25.13], [7.104, 6.056, 20.02], [5.937, 2.485, 23.662], [1.715, -1.014, 19.587], [3.272, 0.732, 24.767], [3.005, 7.764, 19.325], [4.526, 0.738, 23.184], [0.434, -0.977, 21.378], [-0.684, 5.984, 25.144], [4.526, 7.728, 23.177], [0.688, 2.481, 23.662], [0.689, -1.02, 23.664], [4.464, 0.03, 17.308], [9.673, 7.394, 17.184], [8.197, 9.993, 14.435], [5.698, 2.415, 21.381], [6.635, 2.175, 14.851], [8.248, 7.822, 19.52], [-0.125, 3.82, 17.153], [4.646, 4.543, 17.222], [9.347, 1.74, 11.057], [-0.935, 0.339, 17.041], [2.752, 7.63, 16.189], [1.578, -0.897, 17.572]]}, "run_times": ["melt and quench of 2 cells with the learned potential PET-MAD, 64 runs (156 atoms): 2,062 to 5,764 s each on 4 vCPUs (AMD EPYC, Intel Xeon).", "r²SCAN relaxation, 125 runs (156 atoms): 145 to 1,074 s each on 16 vCPUs (AMD EPYC, Intel Xeon).", "HSE06 single point, 4 runs (156 atoms): 440 to 993 s each on 16 vCPUs (AMD EPYC, Intel Xeon)."]}